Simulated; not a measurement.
{"material": "amorphous SiO₂/largely crystalline HfO₂ with an oxide layer of 50% Cs and 50% Sc", "family": "dipole layers between amorphous silica and largely crystalline hafnia", "design": {"dopant": "Cs", "codopant": "Sc", "share": 50}, "added_cations_1e14_per_cm2": {"Cs": 3.63, "Sc": 3.63}, "method": "Learned potentials made this structure. NEP89 quenched the two films, and PET-MAD relaxed them, and then, with every mass set to 25 u, melted the middle of the stack at 5000 K, held it at 3200 K for 4.5 ps, cooled it to 1400 K in 9 ps and then to 100 K, and relaxed it. r²SCAN at 500 eV (PAW, Γ point, dipole correction) then relaxed it for up to 12 steps, towards 0.12 eV/Å. Atoms tagged 0 stayed where the potentials put them, and those tagged 2 moved as one body. The undoped stacks' and crystalline oxides' values were calculated beforehand in the DFT code, with the same PAW files. A threshold shift is the vacuum step of a blank, which is the same stack with a layer of HfO₂, less this stack's.", "check_against_measurements": "This method missed its check: for six elements, differences between mean shifts were 0.32 V off, where 0.25 was allowed and predicting no change gives 0.44. That supports a large change's direction, and not its size. The other quantities are unchecked. No measured shift was compared for Cs. Measured with Sc alone, in other stacks: −0.05 V for a whole film of its oxide, with fixed charge taken out (Adachi et al., ECS Transactions 11(4), 157, 2007).", "limits": "There is no silicon channel, gate metal or fixed charge, and the layer was put at the interface by hand. The potentials have no explicit long-range electrostatics. PET-MAD's energies favour large dipoles more than r²SCAN's do, so it probably exaggerates differences between layers. The slab's free faces can set its gap. The melt's height is fixed by an assumed volume for each oxide, which the added thickness mostly repeats.", "note": "This is one small glass. Its step scatters from glass to glass by 0.6 to 1.2 V, depending on the layer, so only the mean of many is a prediction. A state's shares are as the DFT code divides it among the atoms, and another division would give other shares.", "zero_of_the_shifts": "The blank only adds HfO₂ to HfO₂, which should shift nothing, yet its vacuum step lies 0.26 ± 0.05 V from that of the stack with no layer, for an unknown cause. So the zero of these shifts is unsure by about that much, and those from the blank were mostly more negative than the measured ones.", "threshold_shift_of_all_cells_V": {"mean": -1.004, "standard_error": 0.094, "cells": 127, "mean_from_the_stack_with_no_layer": -0.738}, "r2SCAN": {"vacuum_step_hafnia_less_silica_eV": -2.501, "slab_gap_eV": 3.073, "highest_filled_state_shares": {"O": 0.93, "Si": 0.04, "Hf": 0.0, "Cs": 0.03, "Sc": 0.0}, "lowest_empty_state_shares": {"O": 0.38, "Si": 0.0, "Hf": 0.61, "Cs": 0.0, "Sc": 0.0}, "threshold_shift_V": 0.856, "largest_force_left_eV_per_angstrom": 0.112, "dopants": {"Cs": {"effective_coordination_number": 5.31, "oxygen_bond_angstrom": 3.076, "share_of_its_oxygens_on_Si": 0.75, "share_of_its_oxygens_on_Hf": 0.15}, "Sc": {"effective_coordination_number": 4.42, "oxygen_bond_angstrom": 2.026, "share_of_its_oxygens_on_Si": 0.12, "share_of_its_oxygens_on_Hf": 0.76}}, "Si_O_Si_bridges": 47, "oxygens_on_one_Si": 3, "O_O_bonds": 0}, "structure_from_the_learned_potentials": {"cell_angstrom": [10.5, 10.5, 30.0], "elements": "O Si Si O O Si Si O O Si O O Si O O O O O Si O O O O O O O O O Si O O Si O O O Si Si O O O Si O O O Si O O Si O O Si Si Si O Si O O O O Si O O Si Si Si O Si Si O O O O O O Hf O Hf Hf O O O O Hf Hf O Hf O O O O O O Hf Hf O O Hf Hf O O Hf O O Hf Hf O O O O Hf Hf O O Hf O O Hf O O O O O Hf O O Hf O Hf O Hf O O O O Hf O O O Hf O O O O Hf Cs Sc O O O Sc O Sc O O Cs O Cs Sc O Cs", "tags": "0111010000010110100011110101010100000000111101111010001110010101110110011122112221212211122212112211221222211112112111221212121112222212112211211111111111111111", "positions_angstrom": [[0.079, 10.281, 7.851], [8.72, 4.22, 11.458], [6.366, 5.882, 10.791], [1.281, 3.494, 10.008], [1.404, 2.57, 7.647], [6.888, 3.281, 9.302], [5.028, 10.358, 7.215], [2.867, 2.865, 5.537], [10.083, 4.404, 7.871], [9.795, 4.608, 6.259], [2.537, 8.238, 8.619], [8.315, 3.432, 10.033], [1.362, 2.436, 6.026], [8.29, 8.176, 11.814], [1.956, 10.208, 11.368], [9.0, 10.304, 5.692], [6.7, 7.302, 10.06], [5.268, 10.115, 8.794], [1.043, 3.939, 8.447], [8.203, 4.44, 5.908], [8.444, 9.24, 9.332], [5.121, 6.111, 11.851], [2.091, 2.044, 12.202], [0.361, 8.702, 10.237], [4.459, 1.349, 6.912], [10.2, 9.696, 12.616], [0.972, 0.906, 5.635], [4.264, 0.801, 11.079], [0.024, 10.211, 6.213], [9.814, 5.349, 11.116], [4.045, 9.175, 6.682], [3.001, 0.686, 12.094], [6.815, 3.069, 7.691], [0.403, 8.743, 5.692], [2.076, 5.134, 8.052], [9.358, 0.05, 8.903], [3.682, 5.298, 8.274], [0.218, 3.483, 5.499], [10.279, 6.094, 5.809], [7.656, 1.917, 5.572], [3.632, 5.698, 11.362], [0.084, 7.086, 12.812], [7.445, 5.248, 11.79], [1.108, 4.499, 12.467], [0.621, 7.326, 6.432], [3.794, 5.824, 9.773], [3.452, 0.23, 13.544], [5.554, 0.456, 10.167], [6.517, 9.911, 10.965], [2.228, 7.192, 6.222], [9.438, 8.249, 12.941], [4.264, 2.882, 6.383], [7.805, 0.562, 6.437], [8.265, 0.832, 7.982], [0.39, 10.003, 11.163], [6.181, 1.933, 9.911], [6.112, 4.687, 9.671], [6.435, 10.212, 6.433], [4.238, 3.925, 7.64], [0.739, 5.991, 11.729], [4.31, 6.599, 7.52], [1.222, 6.376, 10.188], [3.308, 7.849, 7.23], [1.925, 3.484, 11.516], [1.146, 7.682, 9.281], [10.036, 0.608, 10.283], [7.058, 3.302, 6.12], [7.488, 8.663, 10.506], [2.5, 6.49, 12.172], [5.545, 3.432, 5.503], [0.199, 7.421, 8.017], [8.857, 3.254, 12.691], [9.766, 7.238, 20.825], [2.314, 2.189, 18.702], [4.254, 3.799, 22.976], [0.372, 3.802, 24.45], [5.618, 9.081, 20.4], [3.433, 3.821, 18.901], [5.669, 5.554, 22.493], [3.14, 5.549, 22.688], [2.814, 0.298, 24.498], [4.487, 0.281, 20.91], [6.917, 2.048, 24.076], [0.81, 5.515, 20.363], [8.391, 5.55, 22.688], [6.918, 9.048, 24.076], [1.795, 0.268, 20.308], [6.14, 6.036, 15.443], [5.548, 8.966, 15.326], [8.063, 7.298, 24.5], [5.623, 3.802, 24.448], [5.666, 2.052, 22.49], [0.848, 2.056, 20.346], [1.669, 9.047, 24.077], [9.957, 5.574, 18.736], [9.805, 3.836, 20.772], [1.668, 5.548, 24.078], [4.255, 7.299, 22.977], [9.456, 9.059, 18.91], [7.708, 3.838, 17.131], [1.668, 2.048, 24.076], [0.372, 0.302, 24.449], [10.015, 2.071, 18.743], [9.505, 3.799, 22.976], [9.504, 7.301, 22.976], [0.372, 7.304, 24.452], [0.418, 2.053, 22.492], [4.898, 3.857, 17.446], [9.831, 0.365, 20.836], [8.612, 7.167, 19.098], [5.822, 5.81, 20.409], [3.141, 9.048, 22.688], [3.002, 0.109, 16.669], [8.842, 3.784, 18.903], [8.064, 0.298, 24.498], [4.899, 1.498, 18.646], [8.608, 0.491, 19.065], [4.83, 3.814, 20.531], [2.813, 7.296, 24.5], [3.14, 2.051, 22.687], [6.997, 7.561, 20.277], [8.39, 9.05, 22.688], [3.125, 0.161, 18.582], [2.814, 3.798, 24.501], [1.765, 7.296, 20.612], [9.504, 0.3, 22.975], [1.86, 8.897, 18.648], [6.305, 5.348, 17.236], [7.492, 2.427, 19.563], [4.253, 0.3, 22.975], [5.622, 0.303, 24.449], [0.419, 5.554, 22.493], [8.39, 2.05, 22.686], [5.622, 7.302, 24.451], [0.613, 9.046, 20.297], [0.418, 9.052, 22.492], [4.924, 6.12, 18.66], [6.985, 0.039, 20.199], [6.919, 5.548, 24.077], [5.669, 9.052, 22.493], [4.465, 7.317, 20.884], [7.417, 5.243, 19.352], [8.064, 3.798, 24.5], [5.788, 1.806, 20.385], [0.078, 0.584, 15.289], [4.431, 0.078, 15.267], [4.458, 9.053, 18.811], [7.805, 0.739, 17.334], [1.929, 3.801, 20.622], [6.311, 2.113, 17.148], [5.576, 1.615, 15.511], [7.055, 7.841, 15.466], [2.313, 5.488, 18.746], [3.45, 4.073, 11.531], [3.296, 7.067, 14.844], [7.595, 7.119, 17.354], [5.884, 3.02, 13.083], [3.152, 7.383, 19.146], [8.769, 8.191, 14.4], [9.565, 4.907, 14.805]]}, "structure_after_r2SCAN": {"cell_angstrom": [10.5, 10.5, 30.0], "elements": "O Si Si O O Si Si O O Si O O Si O O O O O Si O O O O O O O O O Si O O Si O O O Si Si O O O Si O O O Si O O Si O O Si Si Si O Si O O O O Si O O Si Si Si O Si Si O O O O O O Hf O Hf Hf O O O O Hf Hf O Hf O O O O O O Hf Hf O O Hf Hf O O Hf O O Hf Hf O O O O Hf Hf O O Hf O O Hf O O O O O Hf O O Hf O Hf O Hf O O O O Hf O O O Hf O O O O Hf Cs Sc O O O Sc O Sc O O Cs O Cs Sc O Cs", "tags": "0111010000010110100011110101010100000000111101111010001110010101110110011122112221212211122212112211221222211112112111221212121112222212112211211111111111111111", "positions_angstrom": [[0.079, 10.281, 7.851], [8.782, 4.206, 11.438], [6.414, 5.845, 10.817], [1.264, 3.498, 10.014], [1.404, 2.57, 7.647], [6.934, 3.262, 9.298], [5.028, 10.358, 7.215], [2.867, 2.865, 5.537], [10.083, 4.404, 7.871], [9.795, 4.608, 6.259], [2.537, 8.238, 8.619], [8.374, 3.434, 10.014], [1.362, 2.436, 6.026], [8.329, 8.206, 11.861], [2.035, 10.186, 11.399], [9.0, 10.304, 5.692], [6.757, 7.274, 10.112], [5.268, 10.115, 8.794], [1.043, 3.939, 8.447], [8.203, 4.44, 5.908], [8.456, 9.251, 9.371], [5.158, 6.062, 11.866], [2.097, 2.031, 12.188], [0.399, 8.72, 10.224], [4.459, 1.349, 6.912], [10.259, 9.761, 12.568], [0.972, 0.906, 5.635], [4.296, 0.839, 11.052], [0.024, 10.211, 6.213], [9.84, 5.38, 11.167], [4.045, 9.175, 6.682], [3.065, 0.703, 12.103], [6.815, 3.069, 7.691], [0.403, 8.743, 5.692], [2.076, 5.134, 8.052], [9.358, 0.05, 8.903], [3.682, 5.298, 8.274], [0.218, 3.483, 5.499], [10.279, 6.094, 5.809], [7.656, 1.917, 5.572], [3.672, 5.664, 11.354], [0.164, 7.149, 12.787], [7.485, 5.193, 11.816], [1.139, 4.493, 12.48], [0.621, 7.326, 6.432], [3.834, 5.811, 9.772], [3.608, 0.328, 13.55], [5.584, 0.446, 10.158], [6.511, 9.884, 10.983], [2.228, 7.192, 6.222], [9.532, 8.322, 12.929], [4.264, 2.882, 6.383], [7.805, 0.562, 6.437], [8.265, 0.832, 7.982], [0.467, 10.032, 11.118], [6.263, 1.901, 9.915], [6.148, 4.653, 9.704], [6.435, 10.212, 6.433], [4.238, 3.925, 7.64], [0.799, 6.001, 11.74], [4.31, 6.599, 7.52], [1.245, 6.38, 10.19], [3.308, 7.849, 7.23], [1.932, 3.476, 11.506], [1.154, 7.675, 9.273], [10.09, 0.631, 10.257], [7.058, 3.302, 6.12], [7.515, 8.655, 10.545], [2.546, 6.462, 12.164], [5.545, 3.432, 5.503], [0.199, 7.421, 8.017], [8.955, 3.208, 12.649], [10.163, 7.585, 20.898], [2.738, 2.554, 18.827], [4.686, 4.16, 23.054], [0.805, 4.162, 24.529], [6.028, 9.44, 20.478], [3.818, 4.207, 19.013], [6.102, 5.914, 22.571], [3.572, 5.909, 22.766], [3.246, 0.658, 24.577], [4.903, 0.634, 20.996], [7.35, 2.408, 24.155], [1.194, 5.882, 20.431], [8.824, 5.91, 22.766], [7.351, 9.408, 24.155], [2.189, 0.627, 20.404], [6.42, 6.352, 15.569], [5.777, 9.276, 15.383], [8.496, 7.658, 24.578], [6.055, 4.162, 24.526], [6.099, 2.412, 22.569], [1.25, 2.423, 20.415], [2.101, 9.407, 24.156], [10.333, 5.932, 18.801], [10.214, 4.2, 20.842], [2.101, 5.908, 24.157], [4.688, 7.66, 23.056], [9.837, 9.408, 18.989], [8.059, 4.155, 17.215], [2.101, 2.409, 24.154], [0.805, 0.662, 24.528], [10.418, 2.436, 18.809], [9.938, 4.159, 23.054], [9.937, 7.661, 23.055], [0.804, 7.664, 24.531], [0.85, 2.413, 22.571], [5.253, 4.167, 17.532], [10.23, 0.73, 20.91], [9.001, 7.519, 19.156], [6.226, 6.168, 20.496], [3.573, 9.408, 22.766], [3.386, 0.469, 16.786], [9.232, 4.132, 18.961], [8.496, 0.658, 24.577], [5.319, 1.819, 18.728], [9.011, 0.857, 19.119], [5.231, 4.163, 20.628], [3.246, 7.656, 24.579], [3.572, 2.411, 22.765], [7.392, 7.91, 20.337], [8.823, 9.41, 22.766], [3.526, 0.517, 18.677], [3.247, 4.158, 24.58], [2.164, 7.659, 20.704], [9.937, 0.66, 23.053], [2.253, 9.257, 18.748], [6.651, 5.657, 17.345], [7.925, 2.78, 19.697], [4.686, 0.66, 23.054], [6.054, 0.664, 24.527], [0.852, 5.914, 22.572], [8.823, 2.41, 22.765], [6.054, 7.663, 24.53], [1.003, 9.408, 20.366], [0.851, 9.413, 22.57], [5.281, 6.42, 18.771], [7.391, 0.386, 20.248], [7.352, 5.908, 24.156], [6.102, 9.412, 22.572], [4.872, 7.678, 20.969], [7.803, 5.575, 19.438], [8.497, 4.158, 24.579], [6.204, 2.157, 20.455], [-0.491, 1.324, 14.607], [4.657, 0.37, 15.287], [4.861, 9.401, 18.899], [8.149, 1.094, 17.418], [2.332, 4.179, 20.717], [6.615, 2.417, 17.17], [5.877, 1.872, 15.536], [7.288, 8.162, 15.589], [2.678, 5.856, 18.834], [3.464, 4.044, 11.506], [3.542, 7.47, 14.618], [7.91, 7.461, 17.456], [5.914, 2.976, 12.965], [3.542, 7.743, 19.23], [8.93, 8.326, 14.415], [9.458, 5.168, 14.694]]}, "run_times": ["melt and quench of 2 cells with the learned potential PET-MAD, 64 runs (160 atoms): 2,066 to 4,854 s each on 4 vCPUs (AMD EPYC, Intel Xeon).", "r²SCAN relaxation, 127 runs (160 atoms): 124 to 1,353 s each on 16 vCPUs (AMD EPYC, Intel Xeon).", "HSE06 single point, 4 runs (160 atoms): 469 to 1,361 s each on 16 vCPUs (AMD EPYC, Intel Xeon)."]}